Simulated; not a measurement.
{"formula": "CsLiUSe3", "space_group": "Cmcm", "property": "magnetic ordering temperature, exchange couplings and magnons", "method": {"name": "r²SCAN+rVV10 fit to collinear orders' energies, with a classical Monte Carlo", "program": "The DFT code and UppASD 6.0.2", "known_error": "Our tests had too few crystals with such spins to give its error."}, "notes": ["The couplings are from the energies of collinear orders, with the relaxed crystal held. 12 runs were made, in cells of up to 24 atoms. The k-meshes have 32 to 81 points. The order's distortion, which is averaged out of the structure, is left out of these runs too. It lowers the calculated order, so the model can understate that order's stability and its ordering temperature.", "The Curie–Weiss temperature is much rougher than an ordering temperature, and can have the wrong sign where couplings compete.", "With the same couplings, quantum spins S would have mean-field and Curie–Weiss temperatures (S + 1)/S times as large as these classical ones.", "The remaining notes are on the crystal's structure and ground state.", "A partly filled 5f shell has several states in r²SCAN, and a calculation can end in one that is up to 0.1 eV per atom above the lowest, with another gap and another ranking of the magnetic orders.", "The ground state's moments on uranium are the spins alone, without the orbital moments that spin–orbit coupling brings. The real moments on uranium, and their order, may be quite different, or they may vanish.", "r²SCAN puts the filled 5f levels of uranium too high and the empty ones too low, so the real gap may be much wider than r²SCAN's.", "With spin–orbit coupling a gap in r²SCAN+rVV10 is usually too narrow, so it needn't be nearer the real one than the gap without.", "r²SCAN+rVV10 can choose the wrong magnetic order, or give one to a crystal that really has none."], "caution": "Some of these results are doubtful; see the notes after them.", "values": {"neel_temperature_K": null}, "structure": {"cell": {"a": 4.275, "b": 15.264, "c": 11.007}, "sites": [["Cs", "4c", 0, 0.2601, 0.25], ["Li", "4c", 0, 0.5399, 0.25], ["U", "4a", 0, 0, 0], ["Se", "4c", 0, 0.9513, 0.25], ["Se", "8f", 0, 0.3812, 0.5483]], "relaxed_in": "r²SCAN+rVV10", "starting_structure": "a calculated one from the Open Quantum Materials Database"}, "ground_state": {"method": "r²SCAN+rVV10", "program": "dft", "energy_above_hull_meV_per_atom": 0, "magnetic_order": "antiferromagnetic"}, "notes_on_the_results": {"notes": ["The fit is too poor for any of the figures below to be given as a value. Such a misfit comes from couplings of more than two spins, from orbitals that are filled differently in different orders, or from longer couplings than could be fitted.", "They are fitted to E = −Σ J e·e over pairs of unit vectors, so a positive J favours parallel spins. There are 4 couplings, out to 7.9 Å, which take in those of longer bonds. Of the couplings, 3 are too small to tell from none, and taken as none. The model lacks a coupling between spins two steps apart along a row of neighbours, at 8.5 Å, which no order in a merely doubled cell can show. The fit misses the energies by 7.3 meV per spin, where those energies span 20 meV per spin. The spins are U 2.0 μB, by the orders' net moments. Spin–orbit coupling is left out, and the functional describes the f moments of U badly, so what follows may be far from the truth.", "The chief couplings in meV, each with the first atom's number of such neighbours and how their spins lie: U–U −1.89 (2 at 4.27 Å, opposed).", "All of one atom's couplings add up to: U +3.79 meV. In such a sum each counts as positive where it favours this order. In the model, parallel spins lie 3.8 meV per spin above this order, with the structure held.", "In the model this order is stable against every small turn, so no spiral, canting or other order lies lower.", "In a classical Monte Carlo (UppASD) it orders at 0.39 K, against 15 K in mean field. Its couplings of over a twentieth of the strongest join the spins only into chains. The Monte Carlo's figure then rests on what little holds the order together, and on the shape of the sample that was simulated, so it isn't given as a value. Whether and where the real crystal orders would also depend on quantum fluctuations and on the anisotropy, which is left out. The Curie–Weiss temperature is −15 K for these classical spins.", "Magnons, by UppASD's linear spin-wave theory without anisotropy: their band is 3.8 meV wide, and long waves travel at 2.5 km/s in the fastest direction. The long waves' speed in the slowest direction couldn't be settled.", "The remaining notes are on the crystal's structure and ground state.", "In its magnetic order, a distortion shifts atoms by up to 0.01 Å, which is averaged out in the structure that is given.", "The ground state's band edges weren't searched for again with spin–orbit coupling, so its gap with that may be too wide."]}, "run_times": {"this_property": ["r²SCAN+rVV10 single point, 12 runs (spin-polarised): from 9 s (12 atoms, 81 k-points) to 68 s (24 atoms, 32 k-points) on 16 vCPUs, summing to 7.2 min.", "UppASD, classical Heisenberg Monte Carlo temperature scan with the model's ground state and spin waves (4 spins and 4 couplings per cell, supercells of some thousands of spins): 22 s on 16 vCPUs (AMD EPYC).", "Together these used 2.0 vCPU-hours."]}}